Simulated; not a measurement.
{"material": "amorphous Sn₀.₈Hf₀.₂O₂ on 4H-SiC", "family": "amorphous insulators on GaN and silicon carbide", "design": {"channel": "4H-SiC", "host": "Sn", "guest": "Hf", "share": 0.2, "nitrogen": 0}, "what": "one cell of amorphous Sn₀.₈Hf₀.₂O₂", "formula": "Hf7Sn28O70", "method": "Quenched from the melt with the learned potential PET-MAD, which also gave the vibrations, and relaxed with its cell in r²SCAN (our DFT code). The gap with vibrations is from one snapshot, so its difference from the gap at rest is noisy. A gap is at Γ. It passes over one filled level for every 20 anions, and up to as many empty ones that are spread over fewer than ten atoms. The optical permittivity is from r²SCAN in VASP.", "check_against_measurements": {"summary": "Barriers for holes were compared with 18 photoemission values from three groups, mostly of simple oxides on GaN. A change of insulator within one group's values was 0.63 eV off, against 1.03 eV for predicting no change, but among the metal oxides alone it was hardly better than predicting no change. Barriers for electrons failed the same check (1.6 eV off, no better than no change), and oxynitrides, the interface's own dipole and the other properties are unchecked.", "properties": {"barrier for holes": {"bar": "missed, with an error in a change of 0.63 eV, where 0.5 was allowed and predicting no change gives 1.03", "least_change_taken_as_resolved": "0.65 eV"}}, "failed": {"barrier for electrons": "an error in a change of 1.63 eV, against a bar of 0.50 and 1.60 for predicting no change"}}, "known_limit": "Against 12 measured cases on GaN and SiC, ten of this method's conduction edges were within about 0.8 eV, as often high as low. MgO's was about 3 eV too low, and that of an oxide of Al and Ti 1.5 eV too high. So a change in the barrier for electrons between insulators was no better than predicting none.", "caveats": ["By our own rule, a cell is partly crystallised if its cations' strongest Bragg peak is over half a perfect crystal's. Glassy ones have 0.15 to 0.4 of it, and some lie between.", "The hybrid's gaps of these glasses can miss those of real films by about 2 eV either way. Silica's is 9.9 eV against a measured 8.9 (Afanas'ev and Stesmans, 2000), and MgO's barriers on GaN are 2.3 eV for holes and 0.1 for electrons, against a measured 1.2 and 2.8 (Supardan and colleagues, 2019)."], "quench_ps": 13.8, "partly_crystallised": false, "density_g_cm3": 6.776, "optical_permittivity_zz": 4.041, "gap_ev": {"r2scan": 1.849, "hse06": 2.894, "dielectric_dependent_pbe0": 3.609, "dielectric_dependent_pbe0_with_vibrations": 3.491}, "cations": {"Hf": {"anions_around": 6.571, "median_bond_angstrom": 2.131}, "Sn": {"anions_around": 5.893, "median_bond_angstrom": 2.071}}, "largest_force_left_ev_angstrom": 0.038, "structure_from_learned_potential": {"lattice_angstrom": [[11.22, 0.0, 0.0], [0.0, 11.22, 0.0], [0.0, 0.0, 11.22]], "sites_fractional": [["Sn", 0.042, 0.3739, 0.385], ["O", 0.8402, 0.6465, 0.6024], ["Sn", 0.8625, 0.2123, 0.1956], ["Sn", 0.9258, 0.9417, 0.3415], ["Hf", 0.2581, 0.6152, 0.5806], ["O", 0.0995, 0.9749, 0.3816], ["O", 0.2141, 0.5079, 0.7298], ["Sn", 0.5035, 0.7943, 0.6128], ["Sn", 0.9731, 0.6475, 0.7284], ["O", 0.6797, 0.4435, 0.7601], ["Sn", 0.2942, 0.0827, 0.7527], ["O", 0.166, 0.6376, 0.0804], ["O", 0.1949, 0.7398, 0.4471], ["O", 0.0021, 0.783, 0.2545], ["O", 0.734, 0.2588, 0.3258], ["O", 0.3145, 0.1332, 0.5782], ["O", 0.2873, 0.4131, 0.0014], ["Sn", 0.7145, 0.1528, 0.4753], ["O", 0.1293, 0.3373, 0.5572], ["O", 0.5745, 0.1185, 0.5865], ["O", 0.4247, 0.2467, 0.3998], ["Sn", 0.691, 0.7506, 0.914], ["O", 0.4365, 0.9435, 0.7487], ["Hf", 0.5807, 0.2981, 0.7127], ["Hf", 0.3144, 0.3185, 0.5227], ["O", 0.0746, 0.6281, 0.5798], ["Sn", 0.3791, 0.7948, 0.8526], ["O", 0.3638, 0.5308, 0.2097], ["O", 0.2494, 0.2639, 0.7878], ["O", 0.6952, 0.1751, 0.8219], ["O", 0.5544, 0.4176, 0.3334], ["O", 0.3292, 0.741, 0.6885], ["O", 0.1784, 0.1059, 0.1302], ["O", 0.9202, 0.0369, 0.1906], ["Hf", 0.3302, 0.6995, 0.1259], ["O", 0.2136, 0.2907, 0.343], ["O", 0.8179, 0.3749, 0.9466], ["Sn", 0.2395, 0.9641, 0.0461], ["Hf", 0.8105, 0.829, 0.6262], ["O", 0.4014, 0.7359, 0.2924], ["O", 0.6194, 0.6232, 0.285], ["O", 0.6469, 0.9261, 0.9513], ["Sn", 0.7995, 0.9687, 0.0657], ["Sn", 0.5441, 0.2602, 0.2507], ["O", 0.9638, 0.2326, 0.044], ["Sn", 0.5935, 0.0291, 0.8053], ["O", 0.9605, 0.2308, 0.7597], ["O", 0.2289, 0.896, 0.8705], ["Sn", 0.8585, 0.2005, 0.8968], ["O", 0.9436, 0.469, 0.7157], ["O", 0.7257, 0.288, 0.5928], ["O", 0.9824, 0.8417, 0.6957], ["O", 0.0739, 0.425, 0.9064], ["Sn", 0.9678, 0.4183, 0.0529], ["Sn", 0.793, 0.4621, 0.614], ["O", 0.3169, 0.4892, 0.458], ["O", 0.9167, 0.5848, 0.0482], ["O", 0.8327, 0.0243, 0.48], ["O", 0.6835, 0.926, 0.6981], ["O", 0.8153, 0.7372, 0.7958], ["Sn", 0.0137, 0.6738, 0.4084], ["O", 0.8287, 0.7983, 0.0382], ["O", 0.1226, 0.0518, 0.7367], ["O", 0.4188, 0.9015, 0.4931], ["Sn", 0.4621, 0.5697, 0.3648], ["Sn", 0.4452, 0.0779, 0.4626], ["O", 0.5471, 0.7447, 0.7895], ["O", 0.7613, 0.8903, 0.2628], ["O", 0.3202, 0.0344, 0.3328], ["O", 0.6296, 0.3566, 0.1205], ["O", 0.2329, 0.8455, 0.1865], ["Sn", 0.004, 0.7301, 0.0817], ["O", 0.512, 0.3607, 0.8882], ["Sn", 0.3686, 0.2677, 0.936], ["Hf", 0.6529, 0.4383, 0.9651], ["O", 0.6778, 0.5135, 0.4923], ["Sn", 0.7246, 0.7449, 0.3536], ["O", 0.8475, 0.6176, 0.334], ["Sn", 0.2841, 0.8607, 0.3619], ["O", 0.3934, 0.8486, 0.0275], ["O", 0.0775, 0.6837, 0.8656], ["O", 0.8908, 0.018, 0.9044], ["Sn", 0.158, 0.1204, 0.3003], ["O", 0.098, 0.386, 0.1745], ["O", 0.8712, 0.3925, 0.2091], ["Sn", 0.0878, 0.3493, 0.7369], ["O", 0.3517, 0.6405, 0.9408], ["O", 0.6595, 0.7948, 0.5129], ["O", 0.9944, 0.2062, 0.331], ["O", 0.445, 0.6511, 0.5244], ["O", 0.883, 0.4128, 0.4557], ["O", 0.3196, 0.0937, 0.942], ["O", 0.6327, 0.6097, 0.9942], ["Hf", 0.739, 0.4641, 0.3339], ["O", 0.3968, 0.2585, 0.1382], ["O", 0.0604, 0.8906, 0.0159], ["Sn", 0.1998, 0.5517, 0.9087], ["O", 0.0984, 0.5342, 0.3508], ["O", 0.8994, 0.8083, 0.4594], ["O", 0.4674, 0.1633, 0.7949], ["Sn", 0.0442, 0.9308, 0.8358], ["O", 0.7433, 0.1372, 0.0748], ["O", 0.5831, 0.0963, 0.3406], ["Sn", 0.27, 0.3831, 0.1812], ["O", 0.443, 0.3611, 0.6306]]}, "structure_after_r2scan": {"lattice_angstrom": [[11.225, 0.178, -0.102], [0.178, 11.451, 0.016], [-0.102, 0.016, 10.859]], "sites_fractional": [["Sn", 0.036, 0.3738, 0.3766], ["O", 0.8418, 0.6475, 0.5903], ["Sn", 0.8665, 0.2089, 0.1958], ["Sn", 0.9326, 0.9355, 0.3403], ["Hf", 0.2607, 0.6194, 0.5832], ["O", 0.1047, 0.9733, 0.3859], ["O", 0.2196, 0.5123, 0.7305], ["Sn", 0.5124, 0.7948, 0.6114], ["Sn", 0.9689, 0.6485, 0.7274], ["O", 0.6759, 0.4463, 0.7609], ["Sn", 0.2875, 0.0843, 0.7552], ["O", 0.1692, 0.6334, 0.0869], ["O", 0.1958, 0.7359, 0.4416], ["O", 0.0029, 0.7801, 0.2486], ["O", 0.7393, 0.2521, 0.3268], ["O", 0.3121, 0.1346, 0.5767], ["O", 0.2952, 0.4132, 0.0019], ["Sn", 0.7178, 0.1499, 0.4816], ["O", 0.1253, 0.3411, 0.5564], ["O", 0.577, 0.1162, 0.5971], ["O", 0.4286, 0.2471, 0.4059], ["Sn", 0.6883, 0.7539, 0.9143], ["O", 0.4283, 0.9505, 0.7564], ["Hf", 0.5831, 0.2986, 0.7188], ["Hf", 0.312, 0.3215, 0.5291], ["O", 0.0758, 0.6336, 0.5818], ["Sn", 0.3754, 0.7983, 0.8526], ["O", 0.368, 0.5309, 0.2153], ["O", 0.246, 0.2658, 0.7839], ["O", 0.6979, 0.1654, 0.8113], ["O", 0.5571, 0.4137, 0.3445], ["O", 0.3236, 0.7509, 0.6846], ["O", 0.1692, 0.1002, 0.1325], ["O", 0.9192, 0.0351, 0.1914], ["Hf", 0.331, 0.6989, 0.1316], ["O", 0.2161, 0.2885, 0.3459], ["O", 0.8158, 0.3734, 0.9482], ["Sn", 0.2374, 0.9631, 0.0489], ["Hf", 0.8055, 0.8258, 0.6149], ["O", 0.4061, 0.7345, 0.3015], ["O", 0.617, 0.6175, 0.2701], ["O", 0.6473, 0.9302, 0.9461], ["Sn", 0.7972, 0.9684, 0.0636], ["Sn", 0.5507, 0.2631, 0.2572], ["O", 0.9666, 0.2321, 0.0437], ["Sn", 0.5882, 0.0302, 0.7924], ["O", 0.9523, 0.2378, 0.7557], ["O", 0.2245, 0.9009, 0.8687], ["Sn", 0.8551, 0.1991, 0.8967], ["O", 0.94, 0.4741, 0.7169], ["O", 0.7197, 0.2924, 0.5886], ["O", 0.9739, 0.8422, 0.6974], ["O", 0.0787, 0.4259, 0.9073], ["Sn", 0.9688, 0.4163, 0.0513], ["Sn", 0.7875, 0.4669, 0.6118], ["O", 0.3231, 0.4893, 0.4634], ["O", 0.9164, 0.5811, 0.0523], ["O", 0.8309, 0.0147, 0.4849], ["O", 0.6573, 0.908, 0.6816], ["O", 0.8044, 0.7323, 0.7865], ["Sn", 0.0129, 0.6692, 0.4028], ["O", 0.832, 0.8001, 0.0288], ["O", 0.1157, 0.0578, 0.7333], ["O", 0.4211, 0.9054, 0.4976], ["Sn", 0.472, 0.5676, 0.3753], ["Sn", 0.4464, 0.0788, 0.4641], ["O", 0.5415, 0.7428, 0.7939], ["O", 0.7604, 0.8904, 0.2494], ["O", 0.3235, 0.0319, 0.3306], ["O", 0.6455, 0.374, 0.1382], ["O", 0.2327, 0.8435, 0.1896], ["Sn", 0.0057, 0.7251, 0.0689], ["O", 0.5208, 0.3548, 0.901], ["Sn", 0.3722, 0.2655, 0.9367], ["Hf", 0.6547, 0.4468, 0.9683], ["O", 0.6745, 0.5251, 0.4843], ["Sn", 0.7222, 0.7411, 0.3303], ["O", 0.8467, 0.6149, 0.3214], ["Sn", 0.2847, 0.8613, 0.3686], ["O", 0.3928, 0.8483, 0.032], ["O", 0.0707, 0.6789, 0.8738], ["O", 0.8888, 0.0205, 0.9012], ["Sn", 0.1614, 0.1207, 0.3082], ["O", 0.1046, 0.3823, 0.1717], ["O", 0.8839, 0.3864, 0.2179], ["Sn", 0.0807, 0.3492, 0.7371], ["O", 0.3499, 0.6449, 0.9421], ["O", 0.6589, 0.7908, 0.4926], ["O", 0.998, 0.2036, 0.3373], ["O", 0.451, 0.6489, 0.5368], ["O", 0.8789, 0.4149, 0.455], ["O", 0.3131, 0.0975, 0.947], ["O", 0.6374, 0.6154, 0.9982], ["Hf", 0.7378, 0.4636, 0.3214], ["O", 0.4051, 0.2602, 0.1399], ["O", 0.0582, 0.8879, 0.0145], ["Sn", 0.204, 0.5499, 0.9114], ["O", 0.0978, 0.5287, 0.3517], ["O", 0.9011, 0.805, 0.4536], ["O", 0.4659, 0.1676, 0.8011], ["Sn", 0.0409, 0.9371, 0.8317], ["O", 0.7453, 0.1399, 0.0704], ["O", 0.5878, 0.0976, 0.3457], ["Sn", 0.2766, 0.3873, 0.188], ["O", 0.4409, 0.36, 0.6406]]}, "run_times": ["r²SCAN and HSE06 on the channel's crystal in our DFT code (8 atoms): 8 s on 16 vCPUs (Intel Xeon).", "melt, quench and vibrations of the glass with PET-MAD, 6 runs (105 atoms): 2,421 to 2,535 s each on 4 vCPUs (AMD EPYC).", "r²SCAN relaxation of the glass in our DFT code, 6 runs (105 atoms): 154 to 639 s each on 16 vCPUs (AMD EPYC, Intel Xeon).", "levels of the glass in our DFT code, once with HSE06 and twice with dielectric-dependent PBE0, 6 runs (105 atoms): 308 to 719 s each on 16 vCPUs (AMD EPYC, Intel Xeon).", "melt and quench of the insulator on the channel with PET-MAD, 10 runs (285 atoms): 1,310 to 2,521 s each on 16 vCPUs (AMD EPYC).", "r²SCAN relaxation of the stack in our DFT code, 10 runs (381 atoms): 249 to 688 s each on 16 vCPUs (AMD EPYC, Intel Xeon)."]}